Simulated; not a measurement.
{"formula": "La6In2O", "space_group": "Fm-3m", "property": "Bader charges", "method": {"name": "r²SCAN, with Bader's analysis of the density", "program": "our DFT code", "known_error": "In our tests on over 100 crystals, our DFT code's and VASP's mean charges of an element differed by 0.01 e in the median, and by about 0.3 e at most, in perchlorates, where our DFT code's match a calculation with all the electrons."}, "notes": ["A Bader charge is not an oxidation state: in a salt it's usually smaller, and in an alloy it also counts how the atoms share the space.", "Our own script averages the atoms' charges, and gives any maximum of the density on a bond between two like atoms of a non-metal or metalloid to those atoms.", "Electrons between the atoms, as in an electride, count as an atom's unless the density has a maximum there."], "caution": "The crystal's structure or ground state is in some doubt; see the notes after the results.", "structure": {"cell": {"a": 10.27}, "sites": [["La", "24e", 0.2466, 0, 0], ["In", "8c", 0.25, 0.25, 0.25], ["O", "4a", 0, 0, 0]], "relaxed_in": "r²SCAN", "starting_structure": "a calculated one from the Alexandria database"}, "values": {"mean_charges_e": {"La": 0.89, "In": -1.82, "O": -1.47}, "mean_basin_volumes_Å3": {"La": 28.3, "In": 43.1, "O": 12.2}, "electrons_outside_the_atoms_per_formula_unit": 0.27}, "ground_state": {"method": "r²SCAN", "program": "our DFT code", "energy_above_hull_meV_per_atom": 93, "magnetic_order": "antiferromagnetic"}, "notes_on_the_results": {"notes": ["The density has maxima away from the nuclei, whose 0.27 electrons per formula unit belong to no atom.", "The remaining notes are on the crystal's structure and ground state.", "Only some starts reach its moments, and DFT often gives such a metal moments that the real one lacks, so this one's may not be real."]}, "run_times": {"this_property": ["Our DFT code, r²SCAN single point with Bader charges, 2 runs (9 atoms, 7×7×7 k-mesh, spin-polarised): 66 s to 1.7 min each on 16 vCPUs (AMD EPYC)."]}}